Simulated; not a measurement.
{"formula": "Tl2Pu2TeSe6", "space_group": "C2/m", "property": "relaxed structure and formation energy", "method": {"name": "r²SCAN+rVV10", "program": "dft", "known_error": "On compounds of Pa to Cm in our tests, with or without rVV10, it missed over 50 measured formation enthalpies by 0.07 to 0.08 eV per atom and 147 volumes by 2.2% on average."}, "notes": ["A learned potential took the relaxation's first steps, and DFT finished it. No distortion of lower symmetry was looked for, except any that an order of spins or orbitals brings, so the crystal may be unstable against one.", "The values with spin–orbit coupling rest on a further run, with no atom moved and the spins started along c. All the others leave it out. With Pa to Cm we haven't tested the coupling's effect on the formation energy against measurement, and it can differ much between functionals and between programs.", "The hull is built from a list of measured and predicted phases of these elements, in the same method. Most of those were relaxed by a learned potential and then loosely by DFT, which in a few left the potential's cell as it was.", "In our tests the cohesive energies of Th to Cm missed by up to 1 eV per atom.", "Without spin–orbit coupling, which lowers free atoms of Tl, Pb, Bi and Po, the cohesive energy is too high.", "The density takes Pu's mass number as 244.", "A label such as Se1 counts that element's sites, in the structure's order.", "Our list of phases has no other structure of this formula, so none was compared.", "A partly filled 5f shell has several states in r²SCAN, and a calculation can end in one that is up to 0.1 eV per atom above the lowest, with another gap and another ranking of the magnetic orders.", "The moments on plutonium are the spins alone, without the orbital moment, which opposes the spin and is usually as large or larger. The real moments on plutonium, and their order, may be quite different, or they may vanish. With five 5f electrons plutonium's real moment is about 1 μB at most, and with six it is zero, so a larger spin here doesn't mean a larger real moment.", "Plutonium has no stable isotope, so this crystal is radioactive.", "Its two gaps alone don't show whether spin–orbit coupling has inverted the bands.", "With spin–orbit coupling a gap in r²SCAN+rVV10 is usually too narrow, unless the bands are inverted, so it needn't be nearer the real one than the gap without.", "r²SCAN+rVV10 can choose the wrong magnetic order, or give one to a crystal that really has none."], "caution": "Some of these results are doubtful; see the notes after them.", "structure": {"cell": {"a": 7.263, "b": 12.652, "c": 7.891, "beta": 108.99}, "sites": [["Tl", "4g", 0, 0.1734, 0], ["Pu", "4h", 0, 0.3328, 0.5], ["Te", "2c", 0, 0, 0.5], ["Se", "4i", 0.2487, 0, 0.2894], ["Se", "8j", 0.2359, 0.1591, 0.7093]], "relaxed_in": "r²SCAN+rVV10", "before_relaxation": {"source": "a calculated one from the Alexandria database", "space_group": "C2/m", "cell": {"a": 7.288, "b": 12.523, "c": 8.098, "beta": 108.08}, "sites": [["Tl", "4g", 0, 0.171, 0], ["Pu", "4h", 0, 0.3323, 0.5], ["Te", "2c", 0, 0, 0.5], ["Se", "4i", 0.2573, 0, 0.297], ["Se", "8j", 0.2372, 0.1644, 0.7049]]}}, "values": {"formation_energy_eV_per_atom": -0.973, "energy_above_hull_meV_per_atom": 74, "cohesive_energy_eV_per_atom": 3.78, "band_gap_eV": 0.47, "gap_is_direct": false, "least_direct_gap_eV": 0.51, "density_g_per_cm3": 7.26, "volume_Å3_per_atom": 31.17, "magnetic_order": "ferromagnetic", "kind_of_order_is_decided_in_this_method": false, "net_moment_μB_per_formula_unit": 10.0, "formation_energy_with_spin_orbit_eV_per_atom": -0.931, "band_gap_with_spin_orbit_eV": 0.21, "dimensions_of_bonding": 3, "is_polar": false, "nearest_neighbours_Å": {"Te–Se": 2.81, "Pu–Se": 2.91, "Tl–Se": 3.25}, "neighbours": {"Tl": "6 Se (2 at 3.25, 2 at 3.26 and 2 at 3.28 Å) [TlSe₆ octahedron, angles 77 to 102°]", "Pu": "6 Se (2 at 2.91, 2 at 2.93 and 2 at 2.94 Å) [PuSe₆ octahedron, angles 83 to 95°]", "Te": "6 Se (4 at 2.81 and 2 at 2.82 Å) [TeSe₆ octahedron]", "Se1": "1 Te at 2.82 Å, 2 Pu at 2.93 Å and 2 Tl at 3.26 Å", "Se2": "1 Te at 2.81 Å, 2 Pu at 2.91 and 2.94 Å and 2 Tl at 3.25 and 3.28 Å"}, "lowest_mixture_of_other_formulas": [{"formula": "Pu2Se5", "space_group": "P4_2/nmc", "share_of_atoms": 0.509, "formation_energy_eV_per_atom": -1.448, "structure_is_by_analogy": true}, {"formula": "Tl4PuSe4", "space_group": "C2/m", "share_of_atoms": 0.327, "formation_energy_eV_per_atom": -0.864, "structure_is_from": "Alexandria"}, {"formula": "Te", "share_of_atoms": 0.091}, {"formula": "TlSe", "space_group": "I4/mcm", "share_of_atoms": 0.073, "formation_energy_eV_per_atom": -0.371, "structure_is_from": "the Materials Project"}], "energy_above_that_mixture_meV_per_atom": 74}, "notes_on_the_results": {"notes": ["Through its 6 Se, Tl shares edges with 3 Tl, 4 Pu and 2 Te, and corners with 4 Pu and 2 Te. Through its 6 Se, Pu shares edges with 4 Tl, 3 Pu and 3 Te, and corners with 4 Tl. Through its 6 Se, Te shares edges with 4 Tl and 6 Pu, and corners with 4 Tl.", "The formation energy is relative to hcp Tl, distorted δ-Pu (not its usual form, antiferromagnetic in r²SCAN+rVV10, unlike the real metal), trigonal Te and trigonal Se.", "The magnetic order is undecided, since the lowest states are too close to rank with confidence.", "The magnetic order is in doubt, since the runs that ranked the orders may have filled the orbitals differently.", "The band gap is indirect, from Γ to the zone-boundary point k = (0, 1, 0). Both edges of the gap belong to the majority spin. The least direct gap within one spin lies at the zone-boundary point k = (0, 1, 0). r²SCAN puts the filled 5f levels of plutonium too high and the empty ones too low, so the real gap may be much wider than r²SCAN's. Here k is in the reciprocal axes of the conventional cell."]}, "run_times": {"relaxation_and_ground_state": ["The learned potential PET-OMat, first guess at the structure, which DFT may not use (11 atoms): 11 s on 4 vCPUs (AMD EPYC).", "r²SCAN+rVV10 single point, 4 runs (11 atoms, spin-polarised): from 68 s (36 k-points, light settings) to 3.0 min (30 k-points) on 4 vCPUs, summing to 6.9 min.", "r²SCAN+rVV10 single point, 12 runs (spin-polarised): from 24 s (11 atoms, 48 k-points, light settings) to 9.3 min (22 atoms, 60 k-points) on 16 vCPUs (Intel Xeon), summing to 28 min.", "r²SCAN+rVV10 relaxation, 4 runs (spin-polarised): from 2.9 min (22 atoms, 60 k-points, 2 steps) to 5.0 min (11 atoms, 63 k-points, 10 steps) on 16 vCPUs (Intel Xeon), summing to 15 min.", "r²SCAN+rVV10 relaxation, 2 runs (22 atoms, spin-polarised): 5.4 min (60 k-points, 2 steps) and 8.3 min (32 k-points, 4 steps) on 32 vCPUs (Intel Xeon).", "r²SCAN+rVV10 single point with band energies, 3 runs (11 atoms, spin-polarised): from 3.9 min (36 k-points, bands at 16 k-points) to 5.2 min (5×5×5 k-mesh, bands at 25 k-points) on 16 vCPUs (Intel Xeon), summing to 14 min.", "r²SCAN+rVV10+SOC single point with band energies, 2 runs (11 atoms, 36 k-points): 5.1 min (bands at 16 k-points) and 14 min (with a search for the band edges over many further k-points) on 16 vCPUs (Intel Xeon).", "Together these used 28 vCPU-hours."]}}